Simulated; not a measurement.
{"formula": "CsSm(CO3)2", "space_group": "C2/c", "property": "point defect", "of": {"defect": "Cs on Sm's site"}, "method": {"name": "r²SCAN supercell at one k-point, searched from several starting structures in PBEsol, corrected for its size, and set against HSE06's band edges", "program": "VASP 6.6.1, with our DFT code for the band edges and the permittivity, and pydefect 0.10.1 for the correction"}, "notes": ["Charges from 0 to −2 were calculated, in a supercell of 80 atoms whose images lie 9.5 Å apart. There, at one mean-value k-point, away from Γ, VASP relaxed nine defect structures with PBEsol, and then, with r²SCAN, the best at each charge that the defect held. A relaxation stops, often at its first step in the second functional, once it is predicted to gain under 4 meV more in the first or 8 meV in the second, and that gain is counted. One that runs out of steps may have up to 50 meV left. The size correction (after Kumagai and Oba) uses a static permittivity of 7.7 to 8.0 by axis.", "Only the nearest neighbours are listed, so longer bonds may be left out.", "The remaining notes are on the crystal's structure and ground state.", "Sm is calculated as trivalent, with its 4f electrons held in the core, so their moment and levels are left out. Its PAW file is pslibrary's, regenerated with an added f projector that was set by agreement with VASP.", "Sm's empty 4f level may really lie below the conduction band, and narrow the gap.", "The gap in r²SCAN is usually too narrow, unless a real 4f level lies inside it."], "caution": "Some of these results are doubtful; see the notes after them.", "values": {"stable_charges": null, "transition_levels": null, "formation_energy_with_fermi_level_at_valence_band_top_eV": null, "formation_energy_with_fermi_level_in_mid_gap_eV": null}, "structure": {"cell": {"a": 9.132, "b": 9.396, "c": 7.411, "beta": 111.13}, "sites": [["Cs", "4e", 0, 0.1, 0.25], ["Sm", "4e", 0, 0.5951, 0.25], ["C", "8f", 0.2207, 0.3739, 0.2401], ["O", "8f", 0.0855, 0.3811, 0.0971], ["O", "8f", 0.1779, 0.2202, 0.753], ["O", "8f", 0.2438, 0.4671, 0.3742]], "relaxed_in": "r²SCAN", "starting_structure": "a calculated one from the Alexandria database"}, "ground_state": {"method": "r²SCAN", "program": "our DFT code", "energy_above_hull_meV_per_atom": 13, "magnetic_order_without_4f_moments": "none"}, "notes_on_the_results": {"notes": ["The band edges are HSE06's, by our DFT code, 6.0 eV apart. Aligned by the mean electrostatic potential, HSE06's valence-band top lies 0.86 eV below r²SCAN's, and its conduction-band bottom 0.42 eV above r²SCAN's, whose gap is 4.76 eV with the supercell's settings. The 4f electrons of Sm are held in the core, so any band edge, level or trapping that they would bring is left out. Unless it is said below, a deep level stays put while those edges move, so its depth changes by that edge's shift.", "The defect's levels aren't settled, since at a charge of 0 a run didn't finish or didn't settle.", "The study goes on without counting those runs of the defect, so none of the numbers below is settled. As the Fermi level rises through the gap, the defect's charge goes from 0 to −1, then −2. (0/−1) isn't settled: at a charge of 0, a state that holds its hole may be missing. (−1/−2) lies 2.67 eV above the valence-band top and 3.37 eV below the conduction-band bottom: its hole traps itself on a pair of O that were 2.23 Å apart. That comes from the closed shell's own orbital, counted from the band edge, which avoids the self-interaction that spreads such a carrier. This level moves with that edge, so HSE06's shift is no part of its depth. It isn't known whether the defect can turn positive.", "At a charge of −2, it has 8 O at 2.74 to 3.06 Å and 2 C at 3.24 to 3.27 Å, where Sm had 8 O at 2.37 to 2.56 Å and 2 C at 2.91 Å, and lies 0.4 Å off the site, and one O atom has moved 1.4 Å away from the defect's site. At a charge of −1 the defect has the trapped hole. It is shared by two O, which close from 2.23 to 2.09 Å and hold 55% and 36% of its orbital.", "Formation energy, not settled: 1.34 eV with the Fermi level in mid-gap (4.46 eV or less at the valence-band top and −4.71 eV at the conduction-band bottom), under the conditions of growth that favour the defect most, with chemical potentials, counted from the elements at 0 K, of −2.84 eV for Cs and −8.92 eV for Sm, in equilibrium with O₂ gas at 1000 K and 1 bar and solid Cs₂C₂O₅ from our own calculations. Under the conditions that favour it least, it costs 2.38 eV more. Where the energy is below zero, the defect would form until it had moved the Fermi level.", "At a charge of −1 the defect can capture an electron from the conduction-band bottom, which frees 3.37 eV. Its luminescence isn't settled, since its levels aren't, so these numbers are only for information. The atoms then move, by 4.8 amu^½ Å in mass-weighted distance, and give 1.16 eV to phonons, so the emission peaks at 2.22 eV. Of that relaxation, 0.32 eV is the correction for the cell's size, mostly for the ions' polarisation beyond it. The motion and its forces are only those within the cell. By the forces that set off that motion, the phonons' mean energy is 98 meV, and so the Huang–Rhys factor is 12. That makes the band 0.79 eV wide at half its height in the cold, and 0.81 eV at 300 K. The two states' parabolas cross 1.1 eV up, which is the classical barrier to capture without light. Any error in HSE06's gap passes into these energies.", "At a charge of 0 at least one starting structure didn't settle, or rearranged the whole cell, and is left out.", "These further numbers aren't settled. A state at a charge of 0 isn't counted, since this method can't put a further, loosely held hole on the same footing as the trapped first one. If it is counted, then by r²SCAN's own states, at 0, −1 and −2, without the trapped one, (0/−1) lies 0.79 eV inside the valence band. A carrier in a wide orbital is counted from its band edge there, and moves with it from r²SCAN to HSE06. The energy of so spread a hole depends on the cell. At its one k-point, the perfect crystal's highest filled level lies 0.06 eV below the valence-band top.", "The remaining notes are on the crystal's structure and ground state.", "The crystal lies 13 meV per atom above another structure of this formula, one built by analogy with a form of CsPrC₂O₆, in space group P-1."], "on_the_method": {"known_error": "This sort of defect wasn't checked systematically, but donors' levels deeper than 0.1 eV were 0.4 eV from measured ones on average, and anion vacancies' 0.6 eV; formation energies were 0.5 eV off for Schottky and Frenkel pairs, nearly all in halides, and a like calculation of neutral oxygen vacancies was 0.8 eV off."}}, "run_times": {"this_property": ["Our DFT code, r²SCAN single point (20 atoms, 36 k-points): 16 s on 4 vCPUs (Intel Xeon).", "Our DFT code, HSE06 single point with band energies (20 atoms, 18 k-points, bands at 1 k-point): 37 s on 16 vCPUs (AMD EPYC).", "Our DFT code, r²SCAN single point with band energies (20 atoms, 63 k-points, bands at 4 k-points): 33 s on 4 vCPUs (Intel Xeon).", "Our DFT code, r²SCAN DFPT Γ-point phonons, permittivity and Born charges with their ground state (20 atoms, 36 k-points): 3.6 min on 16 vCPUs (AMD EPYC).", "pydefect, finite-size charge corrections, 16 runs: 2 to 4 s each on 4 vCPUs, summing to 39 s.", "Its runs, timed or not, include those on the perfect crystal, and any on an element, but not those behind its hull of competing phases."]}}